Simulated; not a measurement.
{"formula": "Ca3Rh2As4", "space_group": "C2/m", "property": "relaxed structure and formation energy", "method": {"name": "r²SCAN", "program": "dft", "known_error": "On compounds other than oxides and halides in our tests, it missed measured formation enthalpies by 0.06 eV per atom and volumes by 1.6% on average. Its competing phases and elements may have used any of our builds. Put on one zero, their energies agreed within 0.13 meV per atom in nine of ten, but about one magnetic run in fifty ended in another state."}, "notes": ["A learned potential took the relaxation's first steps, and DFT finished it. No distortion of lower symmetry was looked for, except any that an order of spins or orbitals brings, so the crystal may be unstable against one.", "The hull is built from a list of measured and predicted phases of these elements, in the same method. Most of those were relaxed by a learned potential and then loosely by DFT, which in a few left the potential's cell as it was.", "In our tests the cohesive energies of 22 transition metals missed by 0.4 eV per atom on average, and a compound carries its elements' errors in proportion.", "The states at the Fermi level are averaged over about 0.1 eV.", "A label such as Ca1 counts that element's sites, in the structure's order.", "The formation energy is relative to fcc Ca, fcc Rh and black As (not its usual form).", "Our list of phases has no other structure of this formula, so none was compared."], "values": {"formation_energy_eV_per_atom": -0.975, "energy_above_hull_meV_per_atom": 87, "cohesive_energy_eV_per_atom": 4.15, "band_gap_eV": 0.0, "states_at_fermi_level_per_eV_per_atom": 0.34, "unenhanced_sommerfeld_coefficient_mJ_per_K2_per_mol_of_atoms": 0.81, "density_g_per_cm3": 5.55, "volume_Å3_per_atom": 20.81, "magnetic_order": "none", "dimensions_of_bonding": 3, "is_polar": false, "nearest_neighbours_Å": {"Rh–As": 2.43, "Ca–As": 2.98}, "neighbours": {"Ca1": "8 As (4 at 3.02, 2 at 3.06 and 2 at 3.63 Å)", "Ca2": "7 As at 2.98 to 3.34 Å and 4 Rh (1 at 3.17, 2 at 3.21 and 1 at 3.34 Å) [1 more As at 3.55 Å]", "Rh": "4 As (2 at 2.43, 1 at 2.46 and 1 at 2.47 Å) and 2 Rh at 2.92 Å [RhAs₄ tetrahedron, angles 103 to 123°]", "As1": "3 Rh (2 at 2.43 and 1 at 2.46 Å) and 5 Ca (1 at 3.06, 2 at 3.10 and 2 at 3.34 Å)", "As2": "1 Rh at 2.47 Å and 6 Ca (2 at 2.98, 3 at 3.02 and 1 at 3.63 Å)"}, "shortest_distances_of_other_pairs_Å": {"Ca–Ca": 3.54}, "lowest_mixture_of_other_formulas": [{"formula": "CaAs", "space_group": "P-62m", "share_of_atoms": 0.559, "formation_energy_eV_per_atom": -1.288, "structure_is_from": "the Materials Project"}, {"formula": "Ca5Rh19As12", "space_group": "P-62m", "share_of_atoms": 0.387, "formation_energy_eV_per_atom": -0.804, "structure_is_by_analogy": true}, {"formula": "RhAs2", "space_group": "P2_1/c", "share_of_atoms": 0.054, "formation_energy_eV_per_atom": -0.568, "structure_is_from": "the Materials Project"}], "energy_above_that_mixture_meV_per_atom": 87}, "structure": {"cell": {"a": 11.179, "b": 4.263, "c": 8.431, "beta": 111.18}, "sites": [["Ca", "2a", 0, 0, 0], ["Ca", "4i", 0.3794, 0, 0.2945], ["Rh", "4i", 0.3051, 0, 0.623], ["As", "4i", 0.0952, 0, 0.3895], ["As", "4i", 0.2949, 0, 0.9113]], "relaxed_in": "r²SCAN", "before_relaxation": {"source": "a calculated one from the Alexandria database", "space_group": "C2/m", "cell": {"a": 11.084, "b": 4.323, "c": 8.431, "beta": 110.09}, "sites": [["Ca", "2a", 0, 0, 0], ["Ca", "4i", 0.379, 0, 0.296], ["Rh", "4i", 0.3053, 0, 0.6232], ["As", "4i", 0.0933, 0, 0.3906], ["As", "4i", 0.2931, 0, 0.9147]]}}, "notes_on_the_results": {"notes": ["Through its 8 As, Ca1 shares faces with 6 Ca, edges with 6 Ca and 4 Rh, and corners with 8 Ca and 4 Rh. Through its 7 As, Ca2 shares faces with 6 Ca, edges with 4 Ca and 4 Rh, and corners with 4 Ca and 7 Rh. Through its 4 As, Rh shares edges with 6 Ca and 2 Rh, and corners with 9 Ca and 2 Rh (Rh–As–Rh 123°).", "No lower state came from starting with parallel or opposed spins."]}, "run_times": {"relaxation_and_ground_state": ["The learned potential PET-MAD, first guess at the structure, which DFT may not use (9 atoms): 17 s on 4 vCPUs (Intel Xeon).", "r²SCAN single point, 4 runs (9 atoms): from 9 s (192 k-points, light settings) to 14 s (240 k-points, light settings) on 4 vCPUs (AMD EPYC), summing to 48 s.", "r²SCAN single point, 8 runs: from 9 s (9 atoms, 192 k-points, spin-polarised, light settings) to 19 s (18 atoms, 96 k-points, spin-polarised, light settings) on 16 vCPUs (AMD EPYC), summing to 1.8 min.", "r²SCAN relaxation (9 atoms, 240 k-points, 8 steps): 12 s on 16 vCPUs (AMD EPYC).", "r²SCAN single point with band energies (9 atoms, 240 k-points, bands at 314 k-points): 20 s on 16 vCPUs (AMD EPYC).", "Together these used 42 vCPU-minutes."]}}